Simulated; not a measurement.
{"formula": "Ti6Ir5Pt", "space_group": "C2/m", "property": "relaxed structure and formation energy", "method": {"name": "r²SCAN", "program": "dft", "known_error": "On alloys and other crystals with few anions or none in our tests, it missed measured formation enthalpies by 0.05 eV per atom and volumes by 1.5% on average. Its competing phases and elements may have used any of our builds. Put on one zero, their energies agreed within 0.13 meV per atom in nine of ten, but about one magnetic run in fifty ended in another state."}, "notes": ["A learned potential took the relaxation's first steps, and DFT finished it. No distortion of lower symmetry was looked for, except any that an order of spins or orbitals brings, so the crystal may be unstable against one.", "The values with spin–orbit coupling rest on a further run, with no atom moved and the spins started along c. All the others leave it out.", "The hull is built from a list of measured and predicted phases of these elements, in the same method. Most of those were relaxed by a learned potential and then loosely by DFT, which in a few left the potential's cell as it was.", "In our tests the cohesive energies of 22 transition metals missed by 0.4 eV per atom on average, and a compound carries its elements' errors in proportion.", "The states at the Fermi level are averaged over about 0.1 eV.", "A label such as Ti1 counts that element's sites, in the structure's order.", "The formation energy is relative to ω-Ti (lower in r²SCAN than its usual form), fcc Ir and fcc Pt.", "Our list of phases has no other structure of this formula, so none was compared.", "r²SCAN can give a metal moments that are too large, or that the real one lacks, and can choose the wrong order."], "structure": {"cell": {"a": 13.534, "b": 5.881, "c": 4.559, "beta": 98.48}, "sites": [["Ti", "4g", 0, 0.2451, 0], ["Ti", "8j", 0.1638, 0.2475, 0.7021], ["Ir", "2c", 0, 0, 0.5], ["Ir", "4i", 0.1741, 0, 0.2072], ["Ir", "4i", 0.328, 0, 0.7953], ["Pt", "2d", 0, 0.5, 0.5]], "relaxed_in": "r²SCAN", "before_relaxation": {"source": "a calculated one from the Alexandria database", "space_group": "C2/m", "cell": {"a": 13.664, "b": 5.845, "c": 4.603, "beta": 98.29}, "sites": [["Ti", "4g", 0, 0.2462, 0], ["Ti", "8j", 0.1667, 0.2482, 0.69], ["Ir", "2c", 0, 0, 0.5], ["Ir", "4i", 0.1703, 0, 0.1908], ["Ir", "4i", 0.3314, 0, 0.8109], ["Pt", "2d", 0, 0.5, 0.5]]}}, "values": {"formation_energy_eV_per_atom": -0.942, "energy_above_hull_meV_per_atom": 23, "cohesive_energy_eV_per_atom": 6.73, "band_gap_eV": 0.0, "states_at_fermi_level_per_eV_per_atom": 0.58, "unenhanced_sommerfeld_coefficient_mJ_per_K2_per_mol_of_atoms": 1.37, "density_g_per_cm3": 13.36, "volume_Å3_per_atom": 14.95, "magnetic_order": "antiferromagnetic", "kind_of_order_is_decided_in_this_method": true, "net_moment_μB_per_formula_unit": 0.0, "formation_energy_with_spin_orbit_eV_per_atom": -0.935, "band_gap_with_spin_orbit_eV": 0.0, "states_at_fermi_level_with_spin_orbit_per_eV_per_atom": 0.61, "dimensions_of_bonding": 3, "is_polar": false, "nearest_neighbours_Å": {"Ti–Ir": 2.63, "Ti–Pt": 2.71}, "neighbours": {"Ti1": "6 Ir (2 at 2.70, 2 at 2.80 and 2 at 2.81 Å), 2 Pt at 2.73 Å and 4 Ti (2 at 2.76, 1 at 2.88 and 1 at 3.00 Å) [cuboctahedron]", "Ti2": "7 Ir at 2.63 to 2.73 Å, 1 Pt at 2.71 Å and 5 Ti at 2.76 to 3.31 Å", "Ir1": "8 Ti at 2.70 Å, 2 Ir at 2.87 Å and 2 Pt at 2.94 Å [cuboctahedron]", "Ir2": "8 Ti (2 at 2.63, 4 at 2.71 and 2 at 2.80 Å) and 5 Ir at 2.87 to 3.14 Å", "Ir3": "8 Ti at 2.64 to 2.81 Å, 1 Pt at 2.86 Å and 4 Ir (2 at 2.94, 1 at 3.00 and 1 at 3.14 Å)", "Pt": "8 Ti (4 at 2.71 and 4 at 2.73 Å) and 4 Ir (2 at 2.86 and 2 at 2.94 Å) [cuboctahedron]"}, "lowest_mixture_of_other_formulas": [{"formula": "TiIr", "space_group": "Cmmm", "share_of_atoms": 0.833, "formation_energy_eV_per_atom": -0.957, "structure_is_from": "OQMD"}, {"formula": "TiPt", "space_group": "P2_1/m", "share_of_atoms": 0.167, "formation_energy_eV_per_atom": -1.005, "structure_is_by_analogy": true}], "energy_above_that_mixture_meV_per_atom": 23}, "run_times": {"relaxation_and_ground_state": ["The learned potential PET-MAD, first guess at the structure, which DFT may not use (12 atoms): 14 s on 4 vCPUs (Intel Xeon).", "r²SCAN single point, 2 runs (12 atoms): 12 s (192 k-points, light settings) and 24 s (60 k-points, spin-polarised) on 4 vCPUs (AMD EPYC).", "r²SCAN single point, 18 runs: from 8 s (12 atoms, 192 k-points, spin-polarised, light settings) to 1.8 min (24 atoms, 288 k-points, spin-polarised) on 16 vCPUs (AMD EPYC), summing to 6.6 min.", "r²SCAN relaxation, 3 runs: from 29 s (12 atoms, 216 k-points, 10 steps) to 84 s (24 atoms, 120 k-points, spin-polarised, 7 steps) on 16 vCPUs (AMD EPYC), summing to 2.6 min.", "r²SCAN single point with band energies, 2 runs (24 atoms, 288 k-points, bands at 182 k-points, spin-polarised): 2.5 to 3.0 min each on 16 vCPUs (AMD EPYC).", "r²SCAN single point with density of states (24 atoms, 60 k-points, 480-point k-mesh for the density of states, spin-polarised): 88 s on 16 vCPUs (AMD EPYC).", "r²SCAN+SOC single point with density of states (24 atoms, 60 k-points, 480-point k-mesh for the density of states): 5.6 min on 16 vCPUs (AMD EPYC).", "Together these used 5.9 vCPU-hours."]}}